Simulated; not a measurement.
{"formula": "Ni3Si", "space_group": "I4/mmm", "property": "Bader charges", "method": {"name": "r²SCAN, with Bader's analysis of the density", "program": "our DFT code", "known_error": "In our tests on over 100 crystals, our DFT code's and VASP's mean charges of an element differed by 0.01 e in the median, and by about 0.3 e at most, in perchlorates, where our DFT code's match a calculation with all the electrons."}, "notes": ["Sites are numbered by element in the order of the structure's list, and are given only where an element's atoms differ by 0.05 e or more.", "A Bader charge is not an oxidation state: in a salt it's usually smaller, and in an alloy it also counts how the atoms share the space.", "Our own script averages the atoms' charges, and gives any maximum of the density on a bond between two like atoms of a non-metal or metalloid to those atoms.", "Electrons between the atoms, as in an electride, count as an atom's unless the density has a maximum there."], "structure": {"cell": {"a": 3.545, "c": 6.647}, "sites": [["Ni", "2a", 0, 0, 0], ["Ni", "4d", 0, 0.5, 0.25], ["Si", "2b", 0, 0, 0.5]], "relaxed_in": "r²SCAN", "starting_structure": "a calculated one from the Alexandria database"}, "values": {"mean_charges_e": {"Ni": -0.13, "Si": 0.4}, "charges_of_unlike_sites_e": {"Ni1": -0.09, "Ni2": -0.15}, "mean_basin_volumes_Å3": {"Ni": 10.3, "Si": 10.9}}, "ground_state": {"method": "r²SCAN", "program": "our DFT code", "energy_above_hull_meV_per_atom": 47, "magnetic_order": "none"}, "notes_on_the_results": {"notes": ["The remaining notes are on the crystal's structure and ground state.", "The crystal lies 47 meV per atom above another structure of this formula, one from the Materials Project in space group Pm-3m."]}, "run_times": {"this_property": ["Our DFT code, r²SCAN single point with Bader charges (4 atoms, 5,488 k-points): 21 s on 4 vCPUs (AMD EPYC)."]}}